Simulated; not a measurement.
{"formula": "MnFe6Ga6", "space_group": "Immm", "property": "orbital make-up of the electronic states", "method": {"name": "r²SCAN, with Löwdin's projections of the states", "program": "our DFT code", "known_error": "In our tests on 61 crystals, our DFT code and VASP agreed within 0.05 eV on a centre and 1 point on a share nine times in ten, but another choice of orbitals often changes a share by 10 to 60% of itself, and typically moves a centre by 0.1 eV, or by 0.3 for an early metal's d and 0.7 for a metal's p."}, "notes": ["Our DFT code projects the states on free atoms' orbitals, made orthogonal by Löwdin's method, and our own script averages over energy, so counts and shares are approximate.", "A shell's centre is the mean energy of the middle 80% of its filled states, over all its element's atoms, and its marks are the means around their 10% and 90% points. Its count includes its share of the bonds, so a formally empty shell has one too.", "Energies are from the Fermi level, and states are counted down to −12 eV, or −17 for Ga 4s and Ga 4p. A shell may have gaps between its marks, so its centre is a mean and needn't be a level. Weight in a distant band can pull a mark far out, and the centre too.", "Densities of states are of both spins, and are converged to about 5%, except beside narrow peaks and in dips. Those at the Fermi level are averaged over about 0.1 eV, so beside a steep edge they take in its tail.", "The rest of the states lies in shells that aren't named, such as most elements' outer s, or in no orbital, as between the atoms. Most metals' empty p shells aren't projected on, so their neighbours' counts and shares take in part of that weight.", "The remaining notes are on the crystal's structure and ground state.", "r²SCAN can give a metal moments that are too large, or that the real one lacks, and can choose the wrong order."], "structure": {"cell": {"a": 4.951, "b": 8.422, "c": 8.55}, "sites": [["Mn", "2a", 0, 0, 0], ["Fe", "4h", 0, 0.2536, 0.5], ["Fe", "8k", 0.25, 0.25, 0.25], ["Ga", "4g", 0, 0.3086, 0], ["Ga", "4i", 0, 0, 0.3364], ["Ga", "4j", 0.5, 0, 0.1699]], "relaxed_in": "r²SCAN", "starting_structure": "a calculated one from the Alexandria database"}, "values": {"filled_shells": {"Mn 3d": {"electrons_per_atom": 5.6, "centre_eV": -3.06, "lower_mark_eV": -4.5, "upper_mark_eV": -1.3}, "Fe 3d": {"electrons_per_atom": 6.8, "centre_eV": -2.54, "lower_mark_eV": -4.5, "upper_mark_eV": -0.9}, "Ga 4s": {"electrons_per_atom": 1.2, "centre_eV": -6.78, "lower_mark_eV": -9.7, "upper_mark_eV": -2.4}, "Ga 4p": {"electrons_per_atom": 2.4, "centre_eV": -3.65, "lower_mark_eV": -8.1, "upper_mark_eV": -1.0}}, "states_at_the_fermi_level_per_eV_per_atom": 0.33, "mean_states_per_eV_per_atom_in_ranges_from_the_fermi_level": {"−1.5 to 0 eV": 0.68, "−0.3 to 0 eV": 0.41, "0 to 0.3 eV": 0.39, "0 to 1.5 eV": 0.51}, "shares_at_the_fermi_level_percent": {"Fe 3d": 61, "Ga 4p": 28, "Ga 4s": 3, "Mn 3d": 3, "the rest": 4}, "states_at_the_fermi_level_per_eV_per_atom_of_its_element": {"Mn 3d": 0.13, "Fe 3d": 0.43, "Ga 4s": 0.024, "Ga 4p": 0.2}}, "ground_state": {"method": "r²SCAN", "program": "our DFT code", "energy_above_hull_meV_per_atom": 0, "magnetic_order": "ferromagnetic"}, "notes_on_the_results": {"notes": ["Within 1.5 eV of the Fermi level the density of states, per eV and atom and averaged over about 0.1 eV, is highest (1.19) at the lower end of that range. Within 1.5 eV of the Fermi level it is lowest (0.33) at the Fermi level."]}, "run_times": {"this_property": ["Our DFT code, r²SCAN single point with density of states (13 atoms, 8×8×8 k-mesh, 15×15×15 k-mesh for the density of states, spin-polarised): 2.0 min on 16 vCPUs (AMD EPYC)."]}}